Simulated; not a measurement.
{"formula": "Cs5InPb8", "space_group": "R-3m", "property": "electric field gradients and quadrupole couplings", "method": {"name": "r²SCAN", "program": "dft", "known_error": "In our tests on 74 crystals, 83 quadrupole couplings of various elements lay typically 10% from the measured ones, and within 25% four times in five, though small ones can be far off."}, "notes": ["The gradients are for atoms at rest. Vzz is the tensor's principal value of largest size. A coupling is the size of eQVzz/h, for the isotope's tabulated quadrupole moment Q (Stone, IAEA, INDC(NDS)-0833, 2021). A site's number counts its element's sites in the structure's order.", "Spin–orbit coupling is left out, which can move the gradients at and beside In and Pb. In our tests it moved some heavy elements' by next to nothing, and Bi's in Bi₂Se₃ by over half.", "We haven't compared a gradient at Pb1 and Pb2 with measurement, so the known error doesn't cover it."], "caution": "The crystal's structure or ground state is in some doubt; see the notes after the results.", "structure": {"cell": {"a": 7.426, "c": 39.499}, "sites": [["Cs", "3a", 0, 0, 0], ["Cs", "6c", 0, 0, 0.1795], ["Cs", "6c", 0, 0, 0.2792], ["In", "3b", 0, 0, 0.5], ["Pb", "6c", 0, 0, 0.3761], ["Pb", "18h", 0.1469, 0.8531, 0.5638]], "relaxed_in": "r²SCAN", "starting_structure": "a guess, made by putting other elements into another crystal's structure, and relaxing or resizing it with learned potentials"}, "values": {"sites": {"Cs1": {"Vzz_1e21_V_per_m2": -2.15, "asymmetry": 0.0, "isotope": "133Cs", "quadrupole_coupling_size_MHz": 0.178, "highest_NQR_line_MHz": 0.038}, "Cs2": {"Vzz_1e21_V_per_m2": 1.42, "asymmetry": 0.0, "isotope": "133Cs", "quadrupole_coupling_size_MHz": 0.117, "highest_NQR_line_MHz": 0.025}, "Cs3": {"Vzz_1e21_V_per_m2": 4.15, "asymmetry": 0.0, "isotope": "133Cs", "quadrupole_coupling_size_MHz": 0.344, "highest_NQR_line_MHz": 0.074}, "In": {"Vzz_1e21_V_per_m2": -10.8, "asymmetry": 0.0, "Vzz_axis": "along c", "isotope": "115In", "quadrupole_coupling_size_MHz": 202, "highest_NQR_line_MHz": 33.6}, "Pb1": {"Vzz_1e21_V_per_m2": 0.6, "asymmetry": 0.0}, "Pb2": {"Vzz_1e21_V_per_m2": 24.0, "asymmetry": 0.19}}}, "ground_state": {"method": "r²SCAN", "program": "dft", "energy_above_hull_meV_per_atom": 0, "magnetic_order": "none"}, "notes_on_the_results": {"notes": ["By Löwdin's projections, In's p orbital along the axis of Vzz holds 0.66 electrons, and the two across it 0.59 each on average. These counts move charge from anions to cations, so they compare only between sites with like neighbours, and to about 0.03 electron. In our tests an imbalance of under 0.2 electron followed the gradient poorly.", "The remaining notes are on the crystal's structure and ground state.", "Spin–orbit coupling narrows the gap in r²SCAN little, if at all. In our tests on such compounds of Pb, Bi or Po, that gap was typically 20 to 30% narrower than HSE06's, which may itself be too wide."]}, "run_times": {"this_property": ["r²SCAN single point with electric field gradients (14 atoms, 64 k-points): 32 s on 4 vCPUs (Intel Xeon).", "r²SCAN single point (14 atoms, 64 k-points): 41 s on 4 vCPUs (Intel Xeon).", "Together these used 4.9 vCPU-minutes."]}}